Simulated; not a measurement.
{"formula": "Li2Sn(BO3)2", "space_group": "P-3", "property": "refractive index and optical absorption", "method": {"name": "r²SCAN+rVV10 by independent particles, moved to HSE06's gap, without excitons, local fields, phonons or spin–orbit coupling", "program": "dft", "known_error": "In our tests on 54 crystals with direct gaps over 1.2 eV, it missed the refractive index measured below the gap by 3% on average, while Abbe numbers were about a quarter too high, and absorption near the edge was often only half the measured."}, "notes": ["Local fields would lower the index and the absorption most for light polarised perpendicular to its layers. In our tests on four layered semiconductors, that index less the one within the layers was 0.2 to 0.6 too high, so a large birefringence may be half the real one, and a small one many times too small or of the wrong sign.", "The remaining notes are on the crystal's structure and ground state.", "The gap in r²SCAN+rVV10 is typically 20 to 30% too narrow, by our tests."], "structure": {"cell": {"a": 4.822, "c": 5.608}, "sites": [["Li", "2d", "1/3", "2/3", 0.3206], ["Sn", "1a", 0, 0, 0], ["B", "2d", "1/3", "2/3", 0.793], ["O", "6g", 0.0582, 0.3729, 0.7852]], "relaxed_in": "r²SCAN+rVV10", "starting_structure": "a calculated one from the Alexandria database"}, "values": {"refractive_index_at_long_wavelengths": 1.67, "electronic_permittivity": 2.79, "refractive_index_at_589_nm": 1.69, "refractive_index_at_589_nm_by_polarisation": {"across c": 1.71, "along c": 1.64}, "birefringence_at_long_wavelengths": 0.066, "birefringence_at_589_nm": 0.07, "abbe_number": 59, "onset_of_direct_absorption_at_1_per_μm_eV": 6.13, "onset_above_band_gap_eV": 0.39, "onset_of_direct_absorption_at_10_per_μm_eV": 6.92, "direct_absorption_at_589_nm_per_μm": 0, "efficiency_of_an_ideal_solar_cell_0.5_μm_thick_by_direct_absorption_percent": 0.0}, "ground_state": {"method": "r²SCAN+rVV10", "program": "dft", "energy_above_hull_meV_per_atom": 72, "magnetic_order": "none"}, "notes_on_the_results": {"notes": ["Every transition is moved up by 1.18 eV, which makes the least direct gap 6.11 eV, as in HSE06. The band gap in HSE06 is 5.73 eV, and without phonons nothing is absorbed between the two.", "The transition across r²SCAN+rVV10's least direct gap, at Γ, is allowed: its Kane energy 2|p|²/m is 1.79 eV, as a mean over polarisations (2.7 across c and 0.00 along c). That is summed over the 2 transitions within about 0.03 eV of the lowest.", "Some polarisation reaches 1 per μm at 6.12 eV, and at 6.73 eV all of them do, a spread of 0.62 eV. By axis, it is first reached at 6.12 eV across c and 6.73 eV along c.", "Up to 13 eV, the mean ε₂, smoothed by 0.1 eV, has peaks of 2.1 at 7.7 eV and 3.5 at 10.3 eV.", "The onsets share the error of HSE06's gap. In our tests on crystals other than halides to which it gave 4 to 6 eV, HSE06 missed 14 measured band gaps by 0.4 eV on average, nearly always too narrow, and 28 edges of absorption by as much, either way."]}, "run_times": {"this_property": ["HSE06 single point (11 atoms, 4×4×4 k-mesh): 7 s on 16 vCPUs (Intel Xeon).", "r²SCAN+rVV10 single point with independent-particle optics (11 atoms, 144 k-points, 59 bands, k·p interpolation between the k-points): 26 s on 4 vCPUs (Intel Xeon).", "r²SCAN+rVV10 single point with independent-particle optics (11 atoms, 144 k-points, 1 k-point for the optics, 19 empty bands): 11 s on 4 vCPUs (Intel Xeon).", "Together these used 4.3 vCPU-minutes."]}}